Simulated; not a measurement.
{"formula": "TiTaMn2", "space_group": "P4/mmm", "property": "optical response and colour of a metal", "method": {"name": "r²SCAN", "program": "dft", "known_error": "In our tests on 21 metals, its reflectance near 633 nm missed the measured one by 4 percentage points in the median, but by 19 to 28 in copper, TiN and AuAl₂, and in an earlier test by 38 in VN."}, "notes": ["The spectrum is that of independent particles, without local fields or spin–orbit coupling. The free electrons' damping isn't calculated, but taken as 0.1 eV. The transitions between bands are smeared by 0.1 eV, and their lifetimes, which would smooth peaks and dips, are left out.", "A reflectance is a flat surface's at normal incidence, and the colour is that of its mirror reflection in daylight. They and ε are means over polarisations. The film is free-standing and has that mean ε, and the sunlight is AM1.5G. The sphere is far smaller than the wavelength, and a value for a range is a mean over photon energy.", "These are the figures of the magnetic order that is given, and can change much with that order. The plasma energy and colour can be far off if the moments are false.", "The lowest plasmon is taken as the first energy at which ε₁ rises through zero with an ε₂ under 2, or under 5 if that zero is sharp. The strongest peak of energy loss can lie far higher. Over 8 eV ε₁ often grazes zero, so the plasmon can be many eV wide, and another zero could have counted. Its energy hasn't been tested against measurement.", "The remaining notes are on the crystal's structure and ground state.", "r²SCAN can give a metal moments that are too large, or that the real one lacks, and can choose the wrong order."], "structure": {"cell": {"a": 4.258, "c": 3.013}, "sites": [["Ti", "1a", 0, 0, 0], ["Ta", "1c", 0.5, 0.5, 0], ["Mn", "2e", 0, 0.5, 0.5]], "relaxed_in": "r²SCAN", "starting_structure": "a calculated one from the Open Quantum Materials Database"}, "values": {"unscreened_plasma_energy_of_free_electrons_eV": 5.47, "polarisation_of_plasmon_and_onset": "none, as they are those of the mean ε", "lowest_plasmon_eV": 10.79, "interband_onset_eV": null, "reflectance_percent": {"450 nm": 58, "550 nm": 55, "633 nm": 53, "650 nm": 52}, "permittivity_at_633_nm": {"ε1": 18, "ε2": 25}, "interband_ε2": {"0.5 eV": 28, "0.75 eV": 24, "1 eV": 10, "1.25 eV": 12, "1.5 eV": 17, "2 eV": 26, "3 eV": 29, "5 eV": 19}, "colour_CIELAB": {"L*": 79, "a*": -1, "b*": -3, "C*": 3}, "sunlight_absorbed_by_an_opaque_piece_percent": 44, "daylight_through_a_10_nm_film_percent": 14, "width_of_hyperbolic_range_eV": 0.0, "absorption_of_a_small_sphere_in_water_um2_per_um3": {"400 to 700 nm": 7.2, "700 to 1350 nm": 5.6}, "mean_interband_ε2_from_800_to_2500_nm": 17}, "ground_state": {"method": "r²SCAN", "program": "dft", "energy_above_hull_meV_per_atom": 9, "magnetic_order": "ferrimagnetic"}, "notes_on_the_results": {"notes": ["The mean ε₁ first rises through zero at 1.11 eV, but with an ε₂ of 13 that is too damped to count as a plasmon. The lowest zero that is sharp, or has little loss, is the plasmon at 10.79 eV.", "Up to 8 eV, the mean ε₂ of the transitions between bands has a local peak of 31 at 2.6 eV. It is already over 1 at 0.3 eV, the lowest energy that is looked at, so no onset is given. A clear window, in which it stays under 1 just above the plasmon, is looked for only where the plasmon lies under 5 eV.", "Between 0.5 and 5 eV, a small sphere of it in water absorbs with its most prominent peak at 1.07 eV, where its cross-section for each volume is 9.1 μm² per μm³ and ε is −3.7 + 13i for the polarisation that absorbs most. By 5 eV that cross-section has risen further, to 27. The sphere's plasmon needs ε₁ near −3.5 and a small ε₂.", "From 4.40 eV to 4.48 eV, ε₁ is negative for one polarisation and positive for another. But to count as hyperbolic it has to be larger in size than ε₂ in both, and no such range is 0.05 eV wide. Within that stretch it comes nearest at 4.44 eV, where ε is −1.4 + 17i across c and 0.23 + 18i along c."]}, "run_times": {"this_property": ["r²SCAN single point with independent-particle optics (4 atoms, 3,630 k-points, 1,815-point k-mesh for the optics, 67 bands, k·p interpolation between the k-points, spin-polarised): 88 s on 4 vCPUs (AMD EPYC)."]}}